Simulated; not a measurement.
{"formula": "Na3LiP2O7", "space_group": "C222_1", "property": "Seebeck coefficient against doping and temperature", "of": {"carriers": "electrons"}, "method": {"name": "Boltzmann equation at a constant relaxation time, on r²SCAN's bands with spin–orbit coupling", "program": "The DFT code and BoltzTraP2 26.3.1", "known_error": "In our only tests with gaps over 1 eV in r²SCAN, on three oxides and TiCoSb, whose gaps reach 2.2 eV, it fell short of all 14 measured coefficients, typically by a third. Our checks add no k-points between the lines that a note describes, so a value can occasionally be off by several times what they show, above all where many bands cross near an edge, as in a supercell."}, "notes": ["Each mass is that of one parabolic band with as many electrons and the same conductivity or Seebeck coefficient.", "The values without an axis are for grains of all orientations side by side.", "While one sign of carrier conducts, the coefficient depends on how the relaxation time changes with energy, and not on its length. The second set of values has scattering in proportion to the density of states, which in doped crystals missed measurements by more, nearly always falling short, and sometimes had the wrong sign.", "The highest power factor is sought among the dopings of 10¹⁷ to 10²¹ per cm³ that give the coefficient the carriers' own sign, and leave the Fermi level within 0.5 eV of the gap.", "Doping only moves the Fermi level in the static crystal's bands, which is crude at 10²¹ per cm³. Phonon drag and polarons are left out, and whether the crystal can be so doped or so heated isn't calculated.", "The remaining notes are on the crystal's structure and ground state.", "The gap in r²SCAN is typically 20 to 30% too narrow, by our tests."], "caution": "Some of these results are doubtful; see the notes after them.", "structure": {"cell": {"a": 5.485, "b": 9.108, "c": 12.2}, "sites": [["Na", "4a", 0.1544, 0, 0], ["Na", "8c", 0.1271, 0.3268, 0.8802], ["Li", "4b", 0, 0.0399, 0.25], ["P", "8c", 0.1419, 0.3326, 0.1481], ["O", "4b", 0, 0.4097, 0.25], ["O", "8c", 0.0429, 0.3254, 0.4442], ["O", "8c", 0.147, 0.0621, 0.6276], ["O", "8c", 0.227, 0.1821, 0.1871]], "relaxed_in": "r²SCAN", "starting_structure": "a calculated one from the Materials Project"}, "values": {"net_doping_per_cm3": [1e+18, 1e+19, 1e+20, 1e+21], "seebeck_coefficient_microvolt_per_K": {"300 K": [-408, -217, -71, null], "600 K": [-499, -303, -128, null], "900 K": [-553, -356, -171, null]}, "seebeck_coefficient_with_scattering_by_density_of_states_microvolt_per_K": {"300 K": [-364, -176, -47, null], "600 K": [-453, -258, -92, null], "900 K": [-505, -309, -130, null]}, "seebeck_coefficient_by_axis_microvolt_per_K": {"a": {"300 K": [-409, -218, -71, null], "600 K": [-499, -303, -128, null], "900 K": [-552, -355, -170, null]}, "b": {"300 K": [-409, -218, -70, null], "600 K": [-499, -303, -127, null], "900 K": [-552, -355, -170, null]}, "c": {"300 K": [-408, -217, -71, null], "600 K": [-500, -304, -129, null], "900 K": [-554, -358, -174, null]}}, "conductivity_over_relaxation_time_1e18_per_ohm_m_s": {"300 K": [0.054, 0.54, 5.2, null], "600 K": [0.053, 0.53, 5.2, null], "900 K": [0.052, 0.52, 5.1, null]}, "conductivity_over_relaxation_time_by_axis_1e18_per_ohm_m_s": {"a": {"300 K": [0.055, 0.55, 5.3, null], "600 K": [0.054, 0.54, 5.3, null], "900 K": [0.053, 0.53, 5.2, null]}, "b": {"300 K": [0.051, 0.5, 4.9, null], "600 K": [0.05, 0.49, 4.8, null], "900 K": [0.049, 0.48, 4.8, null]}, "c": {"300 K": [0.056, 0.56, 5.5, null], "600 K": [0.055, 0.55, 5.4, null], "900 K": [0.054, 0.54, 5.4, null]}}, "fermi_level_above_the_conduction_band_bottom_eV": {"300 K": [-0.06, 0.01, 0.15, null], "600 K": [-0.17, -0.04, 0.13, null], "900 K": [-0.3, -0.12, 0.1, null]}, "conductivity_mass_in_electron_masses": {"300 K": [0.52, 0.53, 0.54, null], "600 K": [0.53, 0.53, 0.55, null], "900 K": [0.54, 0.54, 0.55, null]}, "seebeck_mass_in_electron_masses": {"300 K": [0.52, 0.52, 0.52, null], "600 K": [0.52, 0.52, 0.53, null], "900 K": [0.53, 0.53, 0.53, null]}, "highest_power_factor_over_relaxation_time_1e10_W_per_m_K2_s": {"300 K": 3.0, "600 K": 8.5, "900 K": 16}, "doping_at_that_power_factor_per_cm3": {"300 K": 3e+19, "600 K": 9e+19, "900 K": 2e+20}, "seebeck_coefficient_at_that_power_factor_microvolt_per_K": {"300 K": -132, "600 K": -133, "900 K": -128}, "gap_of_these_bands_eV": 5.82}, "ground_state": {"method": "r²SCAN", "program": "dft", "energy_above_hull_meV_per_atom": 0, "magnetic_order": "none"}, "notes_on_the_results": {"notes": ["The bands have a gap of 5.82 eV, against a gap of 5.82 eV without spin–orbit coupling.", "The sums count the calculated bands' states within 1.2 eV of the band edges, with BoltzTraP2's limit on the Fermi function's argument (fd._FD_XMAX) set to 60. For the second set, our script finds the mean squared velocity at each energy in bins of 0.005 meV, on up to eight randomly shifted k-meshes.", "BoltzTraP2 interpolated the bands from 238 k-points that symmetry leaves distinct, and misses further points near the edges by about 1 meV. The crystal's lattice planes lie up to 12.2 Å apart, so each k-point near a band edge was put on a line of 12 across the zone, at right angles to those planes. As a check, the sums were repeated with lines of half as many, and with a Fourier series that is smoother from one line to the next, each time with other random shifts. That changes the given tables of Seebeck coefficients and conductivities by 3% or less, with a coefficient's size taken as at least 86 μV/K and at most 500.", "A null Seebeck coefficient at one doping is where the Fermi level would lie over 0.5 eV beyond the gap, which wasn't calculated."]}, "run_times": {"this_property": ["r²SCAN+SOC single point with band energies, 3 runs (26 atoms, 30 k-points): from 32 s (bands at 26 k-points) to 59 s (bands at 66 k-points) on 16 vCPUs (AMD EPYC), summing to 2.1 min.", "r²SCAN+SOC single point with band energies (26 atoms, 30 k-points, bands at 160 k-points): 8.5 min on 16 vCPUs (Intel Xeon).", "BoltzTraP2, band interpolation and Boltzmann transport, 3 runs (26 atoms, 28 bands): from 36 s (238 irreducible k-points) to 44 s (172 irreducible k-points) on 4 vCPUs (AMD EPYC), summing to 2.1 min.", "Together these used 3.0 vCPU-hours."]}}